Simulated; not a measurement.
{"series": "About 7.5 foreign atoms per nm² between two crystals of W(001)", "what_changes": "their element", "about": "These values are gathered from the members' own records, and the series may have further members that aren't given here. A pair of members is compared in the methods that have both. The methods disagree on it if two put it in opposite orders, each by more than any stated margin, and it's otherwise too close to tell if one is within that margin. Signs are counted likewise. A percentage is null where the mean size is within the margin. Agreement between methods doesn't show that they're right.", "quantities": [{"quantity": "the specific resistance at 300 K, in fΩ m²", "methods_and_checks": ["Landauer transmission at zero bias between perfect leads, by plane-wave DFT, with every method on one structure. The value is 1/G − (1/G₁ + 1/G₂)/2, where G₁ and G₂ are the ballistic conductances of the two leads alone. A join with foreign atoms is in the lowest form that was found with the conductors' faces free to rearrange, and not as a process would leave it. Leads of one conductor are aligned or twinned, so their clean join has no ordinary grain boundary and little or no resistance, whereas two conductors' has its own. Its values can differ twofold between nearly tied forms, or between repeats. This method missed its lab check. On sharp joins of 27 pairs of elemental metals, the main method differed from the resistances measured in cold, mostly sputtered multilayers by a factor of 1.8 on average, with 16 too high, and several off by over threefold. A magnet counted by a quarter of the sum of its two spins' resistances. Without the 4 pairs that mix most in those samples the mean factor was 1.6. Where two pairs' measurements differ by over 75%, it ordered them rightly 83% of the time. Through a layer of h-BN it was many orders of magnitude under the one measurement, whose transferred sheet may not have been in clean contact. We found no usable measurement for a conducting liner, a residue or a compound's join."], "members": [{"member": "C", "note": "It has 8.3 per nm². From the bottom up, the repeat's layers of atoms around the C are 6 W / 6 W / 6 W + 3 C / 6 W + 2 C / 6 W / 6 W, with 1.6, 1.8, 1.9, 1.7 and 1.6 Å between their mean heights. The plane there that the fewest bonds between the leads' atoms cross has 48% as many as in the lower crystal, counting a bond as fading from 2.83 to 3.16 Å. Other forms, in r²SCAN: 1.47 (0.01 J/m² higher) and 1.45 (0.02 J/m² higher).", "r²SCAN": 1.41, "PBEsol": 1.32, "LAK": 1.45, "PBEsol+SOC": 1.62}, {"member": "Cl", "note": "It has 8.3 per nm². From the bottom up, the repeat's layers of atoms around the Cl are 6 W / 6 W / 5 W + 1 Cl / 3 Cl + 3 W / 5 W + 1 Cl / 6 W / 6 W, with 1.6, 1.6, 1.7, 1.7, 1.6 and 1.6 Å between their mean heights. The plane there that the fewest bonds between the leads' atoms cross has 43% as many as in the lower crystal, counting a bond as fading from 2.83 to 3.16 Å. Other forms, in r²SCAN: 2.01 (0.04 J/m² higher) and 2.13 (0.08 J/m² higher).", "r²SCAN": 1.88, "PBEsol": 1.71, "LAK": 2.08, "PBEsol+SOC": 1.98}, {"member": "F", "note": "It has 8.3 per nm². From the bottom up, the repeat's layers of atoms around the F are 6 W / 6 W / 4 W + 3 F / 4 W + 2 F / 6 W / 6 W, with 1.6, 1.7, 1.5, 1.6 and 1.6 Å between their mean heights. The plane there that the fewest bonds between the leads' atoms cross has 52% as many as in the lower crystal, counting a bond as fading from 2.83 to 3.16 Å. Other forms, in r²SCAN: 1.72 (0.05 J/m² higher) and 1.48 (0.10 J/m² higher).", "r²SCAN": 1.67, "PBEsol": 1.51, "LAK": 1.95, "PBEsol+SOC": 1.81}, {"member": "N", "note": "It has 8.3 per nm². From the bottom up, the repeat's layers of atoms around the N are 6 W / 6 W / 6 W + 1 N / 5 W + 3 N / 6 W + 1 N / 6 W / 6 W, with 1.6, 1.6, 1.8, 1.8, 1.6 and 1.6 Å between their mean heights. The plane there that the fewest bonds between the leads' atoms cross has 64% as many as in the lower crystal, counting a bond as fading from 2.83 to 3.16 Å. Other forms, in r²SCAN: 1.83 (0.04 J/m² higher).", "r²SCAN": 1.23, "PBEsol": 1.15, "LAK": 1.3, "PBEsol+SOC": 1.4}, {"member": "O", "note": "It has 8.3 per nm². From the bottom up, the repeat's layers of atoms around the O are 6 W / 6 W / 4 W + 3 O / 5 W + 2 O / 6 W / 6 W, with 1.6, 1.5, 1.6, 1.5 and 1.6 Å between their mean heights. The plane there that the fewest bonds between the leads' atoms cross has 68% as many as in the lower crystal, counting a bond as fading from 2.83 to 3.16 Å.", "r²SCAN": 1.32, "PBEsol": 1.25, "LAK": 1.41, "PBEsol+SOC": 1.5}], "agreement": {"margin": 0.02, "all methods": {"on_each_member's_sign": {"agree": 5, "disagree": 0}, "on_each_pair's_order": {"agree": 10, "disagree": 0}}, "PBEsol against r²SCAN": {"on_each_member's_sign": {"agree": 5, "disagree": 0}, "on_each_pair's_order": {"agree": 10, "disagree": 0}, "mean_difference": -0.114, "mean_absolute_difference_as_percent_of_the_mean_size": 7.6, "mean_absolute_difference_in_changes_between_members_as_percent_of_their_mean_size": 17.0}, "LAK against r²SCAN": {"on_each_member's_sign": {"agree": 5, "disagree": 0}, "on_each_pair's_order": {"agree": 10, "disagree": 0}, "mean_difference": 0.136, "mean_absolute_difference_as_percent_of_the_mean_size": 9.1, "mean_absolute_difference_in_changes_between_members_as_percent_of_their_mean_size": 37.0}, "PBEsol+SOC against r²SCAN": {"on_each_member's_sign": {"agree": 5, "disagree": 0}, "on_each_pair's_order": {"agree": 10, "disagree": 0}, "mean_difference": 0.16, "mean_absolute_difference_as_percent_of_the_mean_size": 10.7, "mean_absolute_difference_in_changes_between_members_as_percent_of_their_mean_size": 15.8}}}, {"quantity": "the least work of separation that was found, with the foreign atoms free to take either face, in J/m²", "methods_and_checks": ["Plane-wave DFT, at 0 K, with the other methods as single points. A join with foreign atoms is in the lowest form that was found with the conductors' faces free to rearrange, and not as a process would leave it. Leads of one conductor are aligned or twinned, so their clean join has no ordinary grain boundary and little or no resistance, whereas two conductors' has its own. Its values can differ twofold between nearly tied forms, or between repeats. The work of separation is the least that was found for a cut at the join, with the foreign atoms free to take any place on either face, so a fast crack may need more. The leads' atoms only relax after each such move, though that can rebuild a face. None comes from or goes to the bulk on parting, so the faces keep any vacancies of the join. Works of adhesion missed our lab check, on 12 similar pairs, nearly all with Cu. Clean cells at 0 K differed from the measurements, most of which were made hot, by 99% of their size on average (10 too high)."], "members": [{"member": "C", "note": "It has 8.3 per nm². From the bottom up, the repeat's layers of atoms around the C are 6 W / 6 W / 6 W + 3 C / 6 W + 2 C / 6 W / 6 W, with 1.6, 1.8, 1.9, 1.7 and 1.6 Å between their mean heights. The plane there that the fewest bonds between the leads' atoms cross has 48% as many as in the lower crystal, counting a bond as fading from 2.83 to 3.16 Å.", "r²SCAN": 4.71, "PBEsol": 5.02, "RPBE": 4.07}, {"member": "Cl", "note": "It has 8.3 per nm². From the bottom up, the repeat's layers of atoms around the Cl are 6 W / 6 W / 5 W + 1 Cl / 3 Cl + 3 W / 5 W + 1 Cl / 6 W / 6 W, with 1.6, 1.6, 1.7, 1.7, 1.6 and 1.6 Å between their mean heights. The plane there that the fewest bonds between the leads' atoms cross has 43% as many as in the lower crystal, counting a bond as fading from 2.83 to 3.16 Å. On parting, 1 W of the leads moved by over 1 Å (up to 3.0), and the work includes whatever that rebuilding gains.", "r²SCAN": 1.44, "PBEsol": 1.9, "RPBE": 0.72}, {"member": "F", "note": "It has 8.3 per nm². From the bottom up, the repeat's layers of atoms around the F are 6 W / 6 W / 4 W + 3 F / 4 W + 2 F / 6 W / 6 W, with 1.6, 1.7, 1.5, 1.6 and 1.6 Å between their mean heights. The plane there that the fewest bonds between the leads' atoms cross has 52% as many as in the lower crystal, counting a bond as fading from 2.83 to 3.16 Å.", "r²SCAN": 2.92, "PBEsol": 3.0, "RPBE": 1.87}, {"member": "N", "note": "It has 8.3 per nm². From the bottom up, the repeat's layers of atoms around the N are 6 W / 6 W / 6 W + 1 N / 5 W + 3 N / 6 W + 1 N / 6 W / 6 W, with 1.6, 1.6, 1.8, 1.8, 1.6 and 1.6 Å between their mean heights. The plane there that the fewest bonds between the leads' atoms cross has 64% as many as in the lower crystal, counting a bond as fading from 2.83 to 3.16 Å.", "r²SCAN": 4.74, "PBEsol": 4.95, "RPBE": 3.99}, {"member": "O", "note": "It has 8.3 per nm². From the bottom up, the repeat's layers of atoms around the O are 6 W / 6 W / 4 W + 3 O / 5 W + 2 O / 6 W / 6 W, with 1.6, 1.5, 1.6, 1.5 and 1.6 Å between their mean heights. The plane there that the fewest bonds between the leads' atoms cross has 68% as many as in the lower crystal, counting a bond as fading from 2.83 to 3.16 Å. On parting, 1 W of the leads moved by over 1 Å (up to 2.8), and the work includes whatever that rebuilding gains.", "r²SCAN": 4.22, "PBEsol": 4.41, "RPBE": 3.25}], "agreement": {"margin": 0.05, "all methods": {"on_each_member's_sign": {"agree": 5, "disagree": 0}, "on_each_pair's_order": {"agree": 9, "disagree": 0, "too_close_to_tell": 1}}, "PBEsol against r²SCAN": {"on_each_member's_sign": {"agree": 5, "disagree": 0}, "on_each_pair's_order": {"agree": 9, "disagree": 0, "too_close_to_tell": 1}, "mean_difference": 0.25, "mean_absolute_difference_as_percent_of_the_mean_size": 6.9, "mean_absolute_difference_in_changes_between_members_as_percent_of_their_mean_size": 10.5}, "RPBE against r²SCAN": {"on_each_member's_sign": {"agree": 5, "disagree": 0}, "on_each_pair's_order": {"agree": 9, "disagree": 0, "too_close_to_tell": 1}, "mean_difference": -0.826, "mean_absolute_difference_as_percent_of_the_mean_size": 22.9, "mean_absolute_difference_in_changes_between_members_as_percent_of_their_mean_size": 12.8}}}]}